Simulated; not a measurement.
{"formula": "IrSi", "space_group": "Pnma", "property": "orbital make-up of the electronic states", "method": {"name": "r²SCAN, with Löwdin's projections of the states", "program": "our DFT code", "known_error": "In our tests on 61 crystals, our DFT code and VASP agreed within 0.05 eV on a centre and 1 point on a share nine times in ten, but another choice of orbitals often changes a share by 10 to 60% of itself, and typically moves a centre by 0.1 eV, or by 0.3 for an early metal's d and 0.7 for a metal's p."}, "notes": ["Our DFT code projects the states on free atoms' orbitals, made orthogonal by Löwdin's method, and our own script averages over energy, so counts and shares are approximate.", "A shell's centre is the mean energy of the middle 80% of its filled states, over all its element's atoms, and its marks are the means around their 10% and 90% points. Its count includes its share of the bonds, so a formally empty shell has one too.", "Energies are from the Fermi level, and states are counted down to −12 eV, or −17 for Si 3p. A shell may have gaps between its marks, so its centre is a mean and needn't be a level. Weight in a distant band can pull a mark far out, and the centre too.", "Densities of states are of both spins, and are converged to about 5%, except beside narrow peaks and in dips. Those at the Fermi level are averaged over about 0.1 eV, so beside a steep edge they take in its tail.", "The rest of the states lies in shells that aren't named, such as most elements' outer s, or in no orbital, as between the atoms. Most metals' empty p shells aren't projected on, so their neighbours' counts and shares take in part of that weight.", "These states are calculated without spin–orbit coupling, which would split Ir 5d."], "caution": "The crystal's structure or ground state is in some doubt; see the notes after the results.", "values": {"filled_shells": {"Ir 5d": {"electrons_per_atom": 8.1, "centre_eV": -3.51, "lower_mark_eV": -6.6, "upper_mark_eV": -1.0}, "Si 3p": {"electrons_per_atom": 2.7, "centre_eV": -4.77, "lower_mark_eV": -8.8, "upper_mark_eV": -1.4}}, "states_at_the_fermi_level_per_eV_per_atom": 0.35, "mean_states_per_eV_per_atom_in_ranges_from_the_fermi_level": {"−1.5 to 0 eV": 0.61, "−0.3 to 0 eV": 0.54, "0 to 0.3 eV": 0.26, "0 to 1.5 eV": 0.18}, "shares_at_the_fermi_level_percent": {"Ir 5d": 72, "Si 3p": 18, "the rest": 10}, "states_at_the_fermi_level_per_eV_per_atom_of_its_element": {"Ir 5d": 0.5, "Si 3p": 0.12}}, "structure": {"cell": {"a": 5.542, "b": 3.251, "c": 6.272}, "sites": [["Ir", "4c", 0.0013, 0.25, 0.2053], ["Si", "4c", 0.1813, 0.25, 0.5631]], "relaxed_in": "r²SCAN", "starting_structure": "a measured one from the Crystallography Open Database"}, "ground_state": {"method": "r²SCAN", "program": "our DFT code", "energy_above_hull_meV_per_atom": 0, "magnetic_order": "none"}, "notes_on_the_results": {"notes": ["Within 1.5 eV of the Fermi level the density of states, per eV and atom and averaged over about 0.1 eV, is highest (0.88) at −1.35 eV. Within 1.5 eV of the Fermi level it is lowest (0.13) at +0.80 eV.", "The remaining notes are on the crystal's structure and ground state.", "Learned potentials relaxed some other structures of this formula and put them higher, and DFT didn't calculate them, so one may still be lower."]}, "run_times": {"this_property": ["Our DFT code, r²SCAN single point with density of states (8 atoms, 462 k-points, 2,640-point k-mesh for the density of states): 14 s on 16 vCPUs (AMD EPYC)."]}}